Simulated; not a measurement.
{"formula": "Ca3EuBr8", "space_group": "R-3m", "property": "lattice thermal conductivity", "of": {"temperature_K": 600}, "method": {"name": "the phonons' Boltzmann equation with three-phonon, four-phonon and isotope scattering but none by spins, and wave-like tunnelling between branches, on forces from r²SCAN+rVV10", "program": "The DFT code, phono3py 4.13 and FourPhonon 1.3, with our own scripts for the force constants", "known_error": "In our tests near 300 K, some in PBEsol, crystals that were too anharmonic for this method or had imaginary modes came out at 0.3 to 4 times the measured value."}, "notes": ["The crystal is taken as perfectly ordered, and any mixing of its elements on one kind of site, as in a solid solution, would usually lower the conductivity, and greatly if their masses differ widely.", "The forces are those of the ferromagnetic state that was calculated, at 0 K. Heat that the spins carry is left out, and so is their scattering of phonons. That scattering would lower the lattice's part, above all where the spins are disordered. In our test at 300 K, MnF₂, MnO and MnTe, and NiO and Fe₂O₃ with a U, came out at 0.7 to 1.4 times their measured conductivities, but Cr₂O₃ at 3.4 times.", "An element's sites are numbered in the order in which the structure lists them.", "Wavevectors q are in the reciprocal axes of the conventional cell.", "The remaining notes are on the crystal's structure and ground state.", "r²SCAN can make the volume of a compound of divalent Eu 5% too small.", "r²SCAN puts europium's filled 4f states too high, so the real gap may be much wider than r²SCAN's.", "r²SCAN+rVV10 can choose the wrong magnetic order, or give one to a crystal that really has none."], "caution": "Some of these results are doubtful; see the notes after them.", "values": {"conductivity_W_per_m_K": null}, "structure": {"cell": {"a": 4.275, "c": 74.897}, "sites": [["Ca", "3a", 0, 0, 0], ["Ca", "6c", 0, 0, 0.0826], ["Eu", "3b", 0, 0, 0.5], ["Br", "6c", 0, 0, 0.1891], ["Br", "6c", 0, 0, 0.2712], ["Br", "6c", 0, 0, 0.3538], ["Br", "6c", 0, 0, 0.4364]], "relaxed_in": "r²SCAN+rVV10", "starting_structure": "a calculated one, made by putting other elements into a structure from the Materials Project or the Crystallography Open Database and relaxing it with the learned potential PET-OMat"}, "ground_state": {"method": "r²SCAN+rVV10", "program": "dft", "energy_above_hull_meV_per_atom": 21, "magnetic_order": "ferromagnetic", "kind_of_order_is_decided_in_this_method": false}, "notes_on_the_results": {"notes": ["The conductivity isn't settled, since in displacements as large as thermal motion's at 600 K the cubic forces are 35.2% of the harmonic ones, and we trust force constants of the lattice at rest only up to 30%. The fitted force constants give no imaginary phonon.", "Its phonons' widths are on average 10.1% of their frequencies, where we trust this perturbation theory only up to 8%. Without four-phonon scattering, whose calculated rates are unsure once they are so high, the mean width would be 4.7%. Much of the heat would pass by tunnelling between modes, which this method overestimates in a crystal of weakly bound layers, chains or molecules. The solution itself came to 0.68 W/(m K), as a mean over directions. That and the figures below may be far off, and count as no values. In our tests, crystals that were too anharmonic mostly came out at 0.4 to 0.9 times their measured conductivities, but CuI at 4 times. The force constants were fitted to the forces in 90 randomly displaced supercells, with Born charges found by perturbation theory with PBEsol+U, on the crystal as relaxed in that, with a U of 8.8 eV on Eu.", "By direction, the solution came to 0.93 W/(m K) in the plane of a and b, and 0.17 along c. The lowest isn't settled, since much of it is tunnelling between modes, which this method overestimates across weakly bound layers or chains.", "The heat capacity is 1.25 MJ/(m³ K). In displacements as large as classical thermal motion's, the cubic forces are 35% of the harmonic ones. The strongest bonds set that figure, which says little of a loosely held atom. Over all the modes, most of which carry little heat, the phonons' widths are on average 10.1% of their frequencies, and would be 4.7% without four-phonon scattering. Four-phonon collisions make 29% of the scattering of those that carry the heat.", "Half of the heat is carried by phonons below 55 cm⁻¹, and nine tenths below 92, in a spectrum that reaches 246. Half is carried by free paths of over 4.1 nm, in modes that hold 5.5% of the heat capacity. Half is carried by phonons that are faster than 1.7 km/s, and half by those that live longer than 2.2 ps. These medians follow whichever modes still carry the heat, so more scattering can raise them.", "By frequency, in steps of 20 cm⁻¹ from zero, the shares of the heat are 9, 26, 24, 22, 11, 1, 1, 0, 1 and 3%, with 3% above 200. By branch, counted from the lowest at each wavevector, the first 6 carry 3, 5, 3, 4, 3 and 12%, and the other 30 together 69%.", "These are the 8 modes with the largest shares of the heat on this mesh of 729 wavevectors, each with its number of equivalent wavevectors, its frequency, speed and lifetime, and their joint share: branch 3 at q = (0, 0, 1/3), ×2, 3 cm⁻¹, 2.2 km/s, 190 ps, 0.8%; branch 6 at q = (1/9, 1/9, 1/3), ×12, 38 cm⁻¹, 2.1 km/s, 4.5 ps, 0.7%; branch 6 at q = (1/9, 1/9, 2/3), ×12, 38 cm⁻¹, 2.1 km/s, 4.4 ps, 0.7%; branch 6 at q = (1/9, 1/9, 1), ×12, 38 cm⁻¹, 2.1 km/s, 4.1 ps, 0.7%; branch 6 at q = (1/9, 1/9, 4/3), ×12, 38 cm⁻¹, 2.1 km/s, 4.1 ps, 0.7%; branch 7 at q = (1/9, 1/9, 1/3), ×12, 39 cm⁻¹, 1.9 km/s, 4.1 ps, 0.6%; branch 10 at q = (0, 1/9, 1), ×6, 35 cm⁻¹, 2.6 km/s, 2.7 ps, 0.6%; branch 4 at q = (1/9, 0, 4/3), ×6, 22 cm⁻¹, 1.8 km/s, 6.3 ps, 0.5%. The modes nearest Γ also stand for the longer waves that the mesh misses, so their shares, and those of the lowest frequencies, depend on the mesh. The four-phonon rates are sampled at random, so the lifetime and share of a mode that is scattered mostly that way can be far off.", "It would be 45% higher without four-phonon scattering, the same with one isotope of each element, and 3% lower by relaxation times, which treat every collision as resisting the flow. Tunnelling between modes gives 21% of it, or 0.14 W/(m K), which is left out of the shares of the heat above. Our own correction for the longest sound waves, which phono3py's mesh samples poorly, has taken 6% off the conductivity. In grains of 100 nm, whose walls scatter every phonon, it is 0.65 W/(m K), or 96% as much. That includes 0.14 W/(m K) of tunnelling, which was calculated again with the walls' scattering added to the modes' widths. Of the heat in those grains, tunnelling aside, half is carried below 55 cm⁻¹ and nine tenths below 94, and the lowest three branches carry 11%. Tunnelling isn't calculated again for the mean values without four-phonon scattering and with one isotope of each element, but is held at 0.14 W/(m K).", "By the fitted force constants, the lowest optical mode at Γ is 14 cm⁻¹, moving the atoms mostly perpendicular to c, with 64% of its kinetic energy on Br (36% on Br3 and 26% on Br1) and 26% on Eu; and the lowest mode of the waves that double the cell, at q = (0, 0, 3/2), is 7 cm⁻¹, moving the atoms mostly perpendicular to c, with 61% of its kinetic energy on Br (33% on Br1 and 15% on Br4) and 31% on Eu. Under 40 cm⁻¹ the fit can be off by tens of cm⁻¹, and can hide a weak instability. A mode can be low because its atoms are heavy, so these shares needn't show which atom is held most loosely.", "At 600 K its phonons are strongly damped. Heat then also shifts their frequencies, which is left out, and can change the value by a third or more.", "In its harmonic spectrum, by frozen waves, a mode at Γ or on the zone's boundary is too soft, beside the calculation's noise, to be sure of its frequency or that it's real.", "The remaining notes are on the crystal's structure and ground state.", "The magnetic order is undecided, since the lowest states are too close to rank with confidence."]}, "run_times": {"this_property": ["Drawing of randomly displaced supercells: 1 s on 4 vCPUs (Intel Xeon).", "r²SCAN+rVV10 single point, 94 runs (spin-polarised): from 15 s (48 atoms, 4 k-points) to 2.5 min (60 atoms, 12 k-points) on 16 vCPUs, summing to 50 min.", "PBEsol+U single point (12 atoms, 49 k-points, spin-polarised): 18 s on 4 vCPUs (Intel Xeon).", "PBEsol+U relaxation, 2 runs (12 atoms, spin-polarised): 9 s (49 k-points, 7 steps) and 10 s (121 k-points, 2 steps) on 16 vCPUs (AMD EPYC).", "PBEsol+U single point with band energies, 3 runs (12 atoms, 121 k-points, spin-polarised): from 9 s (bands at 30 k-points) to 13 s (bands at 28 k-points) on 16 vCPUs, summing to 34 s.", "PBEsol+U DFPT permittivity and Born charges with their ground state (12 atoms, 49 k-points, further k-points of its own for the field's response, spin-polarised): 33 s on 16 vCPUs (Intel Xeon).", "phono3py and FourPhonon, phonon Boltzmann transport with three-phonon scattering and randomly sampled four-phonon processes, after a fit of force constants to given forces (12 atoms, 729 three-phonon q-points): 4.6 min on 16 vCPUs (AMD EPYC).", "Together these used 15 vCPU-hours."]}}